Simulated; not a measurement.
{"property": "formation energy and charge levels of a defect in a 2D semiconductor or insulator", "host": "monolayer MoSe₂ (2H)", "formula": "MoSe2", "defect": "P on a site of Se beside a vacancy on a site of Se across the layer", "symbol": "P_Se–v_Se(across)", "series": ["Atoms on a site of Se, beside a vacancy on a site of Se across the layer, in monolayer MoSe₂, with what is put in changing", "Monolayers with P on the site of an anion beside a vacancy on the site of an anion across the layer, with the host changing"], "method": "Plane-wave PAW DFT in our DFT code, on a free-standing monolayer that repeats only in its plane, with no symmetry and no vibrations. r²SCAN+rVV10 made 73 rough relaxations in a cell of 48 sites at one k-point, from different sites, remade bonds, random moves and net spins, and from the lowest neutral shapes among 120 relaxations in a learned potential. The search had no starts from the learned potential PET-MAD. In 3,051 other cases its starts gave a neutral form over 0.1 eV (4% of a typical gap) below the other first starts' in 1.0%, and such a form of another defect in 2.4%. That test covered only neutral states. r²SCAN+rVV10 relaxed the lowest few at each charge in the main cell of 108 sites at Γ, and HSE06, which has no dispersion here, relaxed the lowest few of those, and each charge's shape at the next. r²SCAN+rVV10 also tried HSE06's lowest. rev-vdW-DF2 relaxed only r²SCAN+rVV10's lowest, or failing that HSE06's. Each of these three functionals has its own lattice, which is held. Forces were brought under 0.025 eV/Å. The charges from −2 to +2 were tried. The screened hybrid is a single point on HSE06's structure. It is r²SCAN with a share of exact exchange that follows the sheet's calculated screening, from 6% at short range to 100% at long range. Spin–orbit coupling is only in the values that name it, which are single points with any moment along the normal. Each listed charge's lowest state in the main cell was tested by our DFT code's search for lower electronic states. A charged cell is corrected to a lone defect by our own form of the dielectric-slab correction (after Komsa and others, Phys. Rev. X 4, 031044), with r²SCAN+rVV10's static polarisabilities and the far atoms' potentials.", "lab_check_and_known_error": "This kind missed its lab check for levels, sites and ionisation energies, and passed it for the type of doping. The levels were measured by tunnelling in Mo and W dichalcogenides on substrates, while these sheets are free, and are themselves uncertain by 0.1 to 0.35 eV. With spin–orbit shifts added, HSE06's one-electron levels missed 21 measured depths by 0.30 eV on average (14% of the gap, against a mark of 10%), mostly by being shallower, and ordered 87% of clearly different pairs rightly. Its charge transition levels missed 12 by 0.29 eV (15%), the screened hybrid's by 0.27 (14%), and both ordered only 55% rightly. HSE06 had the measured type of doping in 24 of 26 cases, and the site, shape or spin in 10 of 14, some of them measured on thicker crystals, and two hosts' ionisation energies missed by 3% on average. Before doubtful measurements were set aside those were 25 of 29, 10 of 15 and, for three hosts, 6%. No formation energy was checked against a measurement. In r²SCAN+rVV10, and mostly in Mo and W dichalcogenides, a cell about twice as large moved formation energies and levels by 0.02 eV on average (under 1% of the mean energy or gap), though a shallow carrier's can move by 0.2. In that functional VASP repeated 49 formation energies to 0.02 eV on average (0.7% of their mean size), and 99 levels to under 0.01 eV (0.3% of the gap). In 59 cases from across this kind, a search with three times the starts found an HSE06 state that was over 0.1 eV lower (4% of a typical gap) at 10 of 195 charges, by up to 0.85 eV, though at none in a Mo or W dichalcogenide.", "definitions": "A defect counts as named while its guests stay near their sites and no other atom leaves its own by most of a bond. Other defects of the same atoms, such as swaps, weren't searched in full. Charge transition levels are thermodynamic, between the lowest shapes and spins found at each charge, and include the weakly screened energy of charging a sheet in vacuum. Of the band gaps, only the screened hybrid's and G₀W₀'s have that energy too, so a level just beyond another method's edge (a negative depth) can be inside a free sheet's gap. The screened hybrid's depths can be a few tenths of an eV too large, as its gap is mostly wider than G₀W₀'s and lacks spin–orbit coupling. A substrate or a dielectric would narrow the gap, and make donors and acceptors shallower. A carrier spreads over the cell if its mean weight on the outer half of the atoms is over 60% of that on all. A charge that is only such a carrier isn't counted, and a method that doesn't hold a charge has no value for its levels. A defect that is positive at mid-gap acts as a donor, and one that is negative as an acceptor, while a neutral one may still be a deep trap. There two charges are given where a level lies within 0.1 eV, and a neutral defect's spread carrier counts as given up. The screening length is 2π times the in-plane polarisability. One-electron levels are Kohn–Sham eigenvalues above that method's valence band, aligned by the far atoms with no charge correction. They're among the ten bands on either side of the last filled one, less those that spread over the cell. Without spin or spin–orbit coupling each holds two electrons. HSE06's solid reservoirs have r²SCAN+rVV10's cells, which are scaled to its own minimum unless they hold layers, chains or molecules. In a limit that is rich in one of the host's elements, the monolayer sets the other's, and no further compound is considered. A method in which the monolayer is unstable against its elements has no such limits. Heights count from the bent sheet, and nearest atoms are in Å from the defect's middle, with z along the normal. Moments are Hirshfeld's. A small v is a vacancy.", "notes": ["At the charge +2, r²SCAN+rVV10 didn't hold a further hole at the defect.", "In HSE06 the level to the charge -2 lies well inside the conduction band, and isn't listed."], "host_values": {"lattice_constants_Å": {"HSE06": [3.281], "r²SCAN+rVV10": [3.304], "rev-vdW-DF2": [3.304]}, "bonds_in_HSE06_Å": {"Mo–Se": [2.51]}, "band_gap_eV": {"HSE06": 1.98, "screened hybrid": 2.44, "r²SCAN+rVV10": 1.57, "rev-vdW-DF2": 1.49, "r²SCAN+rVV10 with spin–orbit coupling": 1.46, "G₀W₀ from r²SCAN, on HSE06's structure": 2.18}, "valence_band_from_the_vacuum_eV": {"HSE06": -5.72, "screened hybrid": -5.99, "r²SCAN+rVV10": -5.58, "rev-vdW-DF2": -5.53, "r²SCAN+rVV10 with spin–orbit coupling": -5.48}, "static_screening_length_in_r²SCAN+rVV10_Å": 49.5, "carriers_trapped_by_the_perfect_sheet": {"about": "In the same cells and methods, the sheet with no defect was searched for a pair of holes or of electrons that traps itself, from joined atoms and broken bonds, and in HSE06 for a single carrier, from a few distortions. A positive depth means that they are lower trapped than in the band, and a negative one that the state is metastable. No barrier to trapping was calculated, and none of this was checked against a measurement.", "states": [{"carriers": "an electron", "structure_in_HSE06": "No bond is made or broken. The largest moment is 0.53 μB, on Mo.", "transition": "(0/-1)", "below_the_conduction_band_eV": {"HSE06": -0.29, "screened hybrid": -0.07}}]}, "formation_energy_eV_per_formula_unit": {"HSE06": -2.31, "r²SCAN+rVV10": -2.05, "rev-vdW-DF2": -1.85}}, "formation_energy_when_neutral_eV": {"from black P and solid Se (P3_121)": {"HSE06": 4.13, "r²SCAN+rVV10": 4.11, "rev-vdW-DF2": 3.88}, "on the two limits": "They are lower bounds, since a guest's own compounds with the host's elements may form first, which can raise them by several eV.", "Mo-rich, with P from black P": {"HSE06": 1.82, "r²SCAN+rVV10": 2.07, "rev-vdW-DF2": 2.03}, "Se-rich, with P from black P": {"HSE06": 4.13, "r²SCAN+rVV10": 4.11, "rev-vdW-DF2": 3.88}}, "energy_to_part_it_into_its_two_neutral_defects_eV": {"HSE06": 0.29, "r²SCAN+rVV10": 0.27, "rev-vdW-DF2": 0.21}, "charge_with_the_Fermi_level_at_mid_gap": {"HSE06": "0 or -1", "screened hybrid": "0 or -1", "r²SCAN+rVV10": "0", "rev-vdW-DF2": "0 or -1"}, "charges_stable_within_the_gap": {"HSE06": [1, 0, -1], "screened hybrid": [1, 0, -1]}, "charge_transition_levels": [{"transition": "(+1/0)", "from_the_vacuum_eV": {"HSE06": -5.41, "screened hybrid": -5.44, "r²SCAN+rVV10": -5.37, "rev-vdW-DF2": -5.41, "r²SCAN+rVV10 with spin–orbit coupling": -5.37}, "above_the_valence_band_eV": {"HSE06": 0.31, "screened hybrid": 0.55, "r²SCAN+rVV10": 0.21, "rev-vdW-DF2": 0.13, "r²SCAN+rVV10 with spin–orbit coupling": 0.11}, "below_the_conduction_band_eV": {"HSE06": 1.67, "screened hybrid": 1.89, "r²SCAN+rVV10": 1.36, "rev-vdW-DF2": 1.37, "r²SCAN+rVV10 with spin–orbit coupling": 1.35}}, {"transition": "(0/-1)", "from_the_vacuum_eV": {"HSE06": -4.7, "screened hybrid": -4.71, "r²SCAN+rVV10": -4.69, "rev-vdW-DF2": -4.79, "r²SCAN+rVV10 with spin–orbit coupling": -4.69}, "above_the_valence_band_eV": {"HSE06": 1.03, "screened hybrid": 1.27, "r²SCAN+rVV10": 0.89, "rev-vdW-DF2": 0.74, "r²SCAN+rVV10 with spin–orbit coupling": 0.79}, "below_the_conduction_band_eV": {"HSE06": 0.95, "screened hybrid": 1.16, "r²SCAN+rVV10": 0.68, "rev-vdW-DF2": 0.75, "r²SCAN+rVV10 with spin–orbit coupling": 0.67}}], "agreement_of_the_methods": "HSE06, r²SCAN+rVV10 and rev-vdW-DF2 agree on the sign of the formation energy from the elements, and span 0.25 eV, or 6% of the largest. HSE06, screened hybrid, r²SCAN+rVV10 and rev-vdW-DF2 agree on its charge at mid-gap, though a level lies close to there. From the vacuum, the 4 functionals' (+1/0) levels span 0.07 eV, or 4% of HSE06's gap. From the vacuum, the 4 functionals' (0/-1) levels span 0.10 eV, or 5% of HSE06's gap.", "states": [{"charge": 1, "method": "HSE06", "net_spin_μB": 0, "structure": "One P lies 0.59 Å inwards from a site of Se, with 3 Mo at 2.26 Å. A site of Se is empty, and around it Mo–Mo is 3.48 Å, against 3.28 Å in the perfect sheet. The two sites are 3.30 Å apart, one above the other.", "Bader_charges_e": ["P -0.61"], "one_electron_levels_in_the_gap_eV": {"HSE06": ["1.25 (×2): empty, 71% on Mo, 28% on Se", "1.35: empty, 50% on Mo, 28% on P, 23% on Se"], "r²SCAN+rVV10 with spin–orbit coupling": ["0.73 (×4): empty", "0.90 (×2): empty"]}, "charge_correction_eV": 0.73, "nearest_atoms": ["P 0.00 0.00 1.10", "Mo 0.00 -2.01 0.07", "Mo -1.74 1.00 0.06", "Mo 1.74 1.00 0.06", "Se 1.63 2.82 -1.64", "Se -1.63 -2.82 -1.64", "Se -1.63 2.82 -1.64", "Se -3.26 0.00 -1.64", "Se 1.63 -2.82 -1.64", "Se 3.26 0.00 -1.64", "Se -1.68 2.85 1.71", "Se 1.68 2.85 1.71", "Se -3.31 0.03 1.71", "Se 3.31 0.03 1.71", "Se -1.63 -2.88 1.71", "Se 1.63 -2.88 1.71", "Mo 0.00 3.73 0.04", "Mo -3.23 -1.86 0.04", "Mo 3.23 -1.86 0.04"]}, {"charge": 0, "method": "HSE06", "net_spin_μB": 1, "structure": "One P lies 0.24 Å inwards from a site of Se, with 3 Mo at 2.33 Å. A site of Se is empty, and around it Mo–Mo is 3.26 Å, against 3.28 Å in the perfect sheet. The two sites are 3.30 Å apart, one above the other.", "largest_moments_μB": ["P 0.34", "Mo 0.20", "Mo 0.20", "Mo 0.20"], "Bader_charges_e": ["P -0.58"], "one_electron_levels_in_the_gap_eV": {"HSE06": ["0.01: up, filled, 49% on Mo, 28% on Se, 24% on P", "1.48 (×2): up, empty, 72% on Mo, 28% on Se", "1.26: down, empty, 48% on Mo, 30% on P, 22% on Se", "1.64 (×2): down, empty, 72% on Mo, 27% on Se"], "r²SCAN+rVV10 with spin–orbit coupling": ["0.05: filled", "0.78: empty", "0.96 (×2): empty", "1.08: empty", "1.11: empty"]}, "nearest_atoms": ["P 0.00 0.00 1.46", "Mo 0.00 -1.88 0.09", "Mo -1.63 0.94 0.08", "Mo 1.63 0.94 0.08", "Se -1.61 -2.78 -1.61", "Se -1.60 2.78 -1.61", "Se 1.61 -2.78 -1.61", "Se 3.21 -0.01 -1.61", "Se 1.60 2.78 -1.61", "Se -3.21 -0.01 -1.61", "Se -1.66 2.82 1.71", "Se 1.66 2.82 1.71", "Se -3.27 0.03 1.71", "Se 1.62 -2.85 1.71", "Se 3.27 0.02 1.71", "Se -1.62 -2.85 1.71"], "next_states_found": [{"higher_by_eV": {"HSE06": 0.15}, "net_spin_μB": 1, "structure": "One P lies 0.59 Å inwards from a site of Se, with 3 Mo at 2.27 Å. A site of Se is empty, and around it Mo–Mo is 3.48 (×2) and 3.60 Å, against 3.28 Å in the perfect sheet. The two sites are 3.30 Å apart, one above the other."}]}, {"charge": -1, "method": "HSE06", "net_spin_μB": 0, "structure": "One P lies on a site of Se, with 3 Mo at 2.39 Å. A site of Se is empty, and around it Mo–Mo is 3.07 Å, against 3.28 Å in the perfect sheet. The two sites are 3.30 Å apart, one above the other.", "Bader_charges_e": ["P -0.55"], "one_electron_levels_in_the_gap_eV": {"HSE06": ["0.17: filled, 48% on Mo, 27% on P, 24% on Se", "1.88 (×2): empty, 71% on Mo, 28% on Se"], "r²SCAN+rVV10 with spin–orbit coupling": ["0.19 (×2): filled", "1.32 (×2): empty", "1.35 (×2): empty"]}, "charge_correction_eV": 0.74, "nearest_atoms": ["P 0.00 0.00 1.69", "Mo 0.00 -1.77 0.08", "Mo 1.53 0.88 0.08", "Mo -1.53 0.88 0.08", "Se -1.58 2.75 -1.61", "Se 1.60 -2.75 -1.61", "Se 3.18 -0.01 -1.61", "Se 1.58 2.75 -1.61", "Se -3.17 -0.01 -1.61", "Se -1.59 -2.75 -1.61", "Se -1.63 2.78 1.69", "Se 1.64 2.78 1.69", "Se -3.23 0.02 1.69", "Se 1.59 -2.81 1.69", "Se 3.23 0.02 1.69", "Se -1.59 -2.81 1.69"], "next_states_found": [{"higher_by_eV": {"HSE06": 0.31}, "net_spin_μB": 2, "structure": "One P lies 0.25 Å inwards from a site of Se, with 3 Mo at 2.32 and 2.35 (×2) Å. A site of Se is empty, and around it Mo–Mo is 3.26 (×2) and 3.40 Å, against 3.28 Å in the perfect sheet. The two sites are 3.30 Å apart, one above the other."}]}], "lowest_neutral_shapes_of_the_search": [{"method": "r²SCAN+rVV10, roughly, in the small cell", "above_the_lowest_eV": 0.0, "net_spin_μB": 1, "structure": "One P lies 0.27 Å inwards from a site of Se, with 3 Mo at 2.34 Å. A site of Se is empty, and around it Mo–Mo is 3.29 Å, against 3.30 Å in the perfect sheet. The two sites are 3.32 Å apart, one above the other."}, {"method": "r²SCAN+rVV10, roughly, in the small cell", "above_the_lowest_eV": 0.11, "net_spin_μB": 1, "structure": "One P lies 0.64 Å inwards from a site of Se, with 3 Mo at 2.27 Å. A site of Se is empty, and around it Mo–Mo is 3.51 (×2) and 3.63 Å, against 3.30 Å in the perfect sheet. The two sites are 3.32 Å apart, one above the other."}], "run_times": ["r²SCAN+rVV10 single point in our DFT code (48 atoms): 16 s on 4 vCPUs (AMD EPYC).", "r²SCAN+rVV10 rough relaxations of the search, up to eight in turn, in our DFT code, 21 runs (47 atoms): 41 to 1,943 s each on 4 vCPUs (AMD EPYC, AMD EPYC 9755).", "relaxations with a learned potential, and not DFT (47 atoms): 8 s on one shared H100.", "r²SCAN+rVV10 single point in our DFT code, 6 runs (107 to 108 atoms): 37 to 181 s each on 16 vCPUs (AMD EPYC, AMD EPYC 9755).", "r²SCAN+rVV10 relaxation in our DFT code, 11 runs (107 atoms): 110 to 308 s each on 16 vCPUs (AMD EPYC 9755, Intel Xeon Platinum 8488C).", "HSE06 single point in our DFT code (108 atoms): 18 s on one H200.", "HSE06 relaxation in our DFT code, 11 runs (107 atoms): 13 to 27 s each on one H100.", "HSE06 search for a lower electronic state in our DFT code, 4 runs (107 atoms): 44 to 67 s each on one H100.", "r²SCAN+rVV10 search for a lower electronic state in our DFT code, 4 runs (107 atoms): 475 to 731 s each on 16 vCPUs (AMD EPYC 9755).", "screened hybrid single point in our DFT code (108 atoms): 23 s on one H200.", "screened hybrid single point with a search for a lower electronic state in our DFT code, 4 runs (107 atoms): 46 to 119 s each on one H100.", "rev-vdW-DF2 single point in our DFT code (108 atoms): 30 s on 16 vCPUs (AMD EPYC).", "rev-vdW-DF2 relaxation with a search for a lower electronic state in our DFT code, 4 runs (107 atoms): 89 to 352 s each on 16 vCPUs (AMD EPYC 9755, Intel Xeon 6975P-C).", "r²SCAN+rVV10 spin–orbit single point in our DFT code (108 atoms): 14 s on one H200.", "r²SCAN+rVV10 spin–orbit single point with a search for a lower electronic state in our DFT code, 4 runs (107 atoms): 20 to 56 s each on one H100."]}